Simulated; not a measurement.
{"formula": "Ti3Fe8In", "space_group": "R3m", "property": "magnetic ground state among collinear orders", "method": {"name": "r²SCAN", "program": "dft", "known_error": "On metals of V to Ni other than oxides and halides in our tests, it told rightly whether a magnet has a net moment or is an antiferromagnet in 82 of 96, made strong magnets' net moments 14% too large on average, and gave moments to 13 of 22 that have no magnetic order. Its competing phases and elements may have used any of our builds. Put on one zero, their energies agreed within 0.13 meV per atom in nine of ten, but about one magnetic run in fifty ended in another state."}, "notes": ["The moments are spins alone, and a site's is that within a sphere whose radius is about 0.4 of its atom's shortest bond.", "A label such as Ti1 counts that element's sites, in the structure's order.", "The polarisation is averaged over about 0.1 eV.", "Moments that are too large can reverse the polarisation's sign, as they do in iron.", "r²SCAN puts the magnetic metals Cr, Fe and Co too low in energy beside many of their compounds, so one that has been made can seem unstable, most of all where that element is among its competing phases.", "In our tests r²SCAN made most magnetic metals' net moments too large, a few by over half. A weak moment can be several times too large, and even a large one may not be real."], "caution": "Some of these results are doubtful; see the notes after them.", "structure": {"cell": {"a": 4.86, "c": 23.892}, "sites": [["Ti", "3a", 0, 0, 0], ["Ti", "3a", 0, 0, 0.1251], ["Ti", "3a", 0, 0, 0.4999], ["Fe", "3a", 0, 0, 0.3123], ["Fe", "3a", 0, 0, 0.8118], ["Fe", "9b", 0.1661, 0.8339, 0.3966], ["Fe", "9b", 0.1677, 0.8323, 0.8941], ["In", "3a", 0, 0, 0.6248]], "relaxed_in": "r²SCAN", "starting_structure": "a guess, made by putting other elements into a structure that a learned potential had relaxed, and scaling its cell"}, "values": {"magnetic_order": "ferrimagnetic", "kind_of_order_is_decided_in_this_method": true, "net_moment_μB_per_formula_unit": 14.73, "magnetisation_T": 1.05, "site_moments_μB": {"Ti1": -1.27, "Ti2": -1.12, "Ti3": -1.08, "Fe1": 2.52, "Fe2": 2.56, "Fe3": 2.53, "Fe4": 2.52, "In": -0.08}, "spin_polarisation_at_fermi_level_percent": 3, "list_of_orders": [{"order": "the ground state's order (spins opposed in none of the Fe2–Fe3 pairs at 2.41 Å, none of the Fe1–Fe3 pairs at 2.45 Å, none of the Fe1–Fe4 pairs at 2.46 Å and all of the Fe4–Ti2 pairs at 2.81 Å)", "energy_meV_per_magnetic_atom": 0}, {"order": "spins opposed in none of the Fe2–Fe3 pairs at 2.41 Å, none of the Fe1–Fe3 pairs at 2.45 Å, all of the Fe1–Fe4 pairs at 2.46 Å and all of the Fe4–Ti2 pairs at 2.81 Å", "energy_meV_per_magnetic_atom": 52}, {"order": "spins opposed in none of the Fe2–Fe3 pairs at 2.41 Å, all of the Fe1–Fe3 pairs at 2.45 Å, none of the Fe1–Fe4 pairs at 2.46 Å and all of the Fe4–Ti2 pairs at 2.81 Å (1.1 μB on only 2/3 of the Ti)", "energy_meV_per_magnetic_atom": 79}, {"order": "spins opposed in all of the Fe2–Fe3 pairs at 2.41 Å, none of the Fe1–Fe3 pairs at 2.45 Å, none of the Fe1–Fe4 pairs at 2.46 Å and none of the Fe4–Ti2 pairs at 2.81 Å (0.2 to 1.2 μB on Ti)", "energy_meV_per_magnetic_atom": 103}]}, "ground_state": {"method": "r²SCAN", "program": "dft", "energy_above_hull_meV_per_atom": 9}, "notes_on_the_results": {"notes": ["By their coarse meshes of k-points, the list's energies can be several meV off.", "Spins are parallel out to 2.46 Å, and opposed in all of the Fe1–Ti1 pairs at 2.85 Å and in all of the Fe3–Ti1 pairs at 2.86 Å. That leaves out the Ti atoms with smaller moments.", "This is the lowest state found from 55 collinear starts. The list's distances and energies, per magnetic atom, are from rougher runs with fewer k-points, on the structure relaxed from parallel spins. Some spins of a parallel start turned over by themselves, so there is no relaxed parallel state to compare with. The list leaves out further states, from +146 up. The atoms that count as magnetic here are 1/3 of the Ti and all of the Fe."]}}